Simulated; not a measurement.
{"formula": "PrAuGe", "space_group": "P6_3mc", "property": "Seebeck coefficient against doping and temperature", "of": {"carriers": "holes"}, "method": {"name": "Boltzmann equation at a constant relaxation time, on r²SCAN's bands with spin–orbit coupling", "program": "VASP 6.6.1 and BoltzTraP2 26.3.1", "known_error": "In our tests on six undoped semimetals at 300 K, it had the wrong sign in four, and missed the measured coefficients by 9 to 177 μV/K. In later tests with our DFT code on ScAs and WSi₂, whose bands overlap by over 1 eV, it had the right signs, and missed their small coefficients by up to 7 μV/K. Our only test on a doped crystal whose bands overlap by over 0.1 eV in r²SCAN was Cu₃SbSe₄, which is really a semiconductor, and there it missed measured coefficients by up to 340 μV/K."}, "notes": ["The bands are VASP's, with its own PAW files, since our DFT code can't give spin–orbit coupling with the PAW files that we made to hold 4f in the core. So their gap without the coupling can differ from the ground state's.", "Each mass is that of one parabolic band with as many holes and the same conductivity or Seebeck coefficient. Those are of the holes alone, and count the undoped crystal's own among them.", "The values without an axis are for grains of all orientations side by side.", "While one sign of carrier conducts, the coefficient depends on how the relaxation time changes with energy, and not on its length. The second set of values has scattering in proportion to the density of states, which in doped crystals missed measurements by more, nearly always falling short, and sometimes had the wrong sign. Among undoped semimetals it had the measured sign in CoSi, NbP, NbAs, TaAs and ScAs, but on r²SCAN's bands not in Fe₂VAl.", "Doping only moves the Fermi level in the static crystal's bands, which is crude at 10²¹ per cm³. Phonon drag and polarons are left out, and whether the crystal can be so doped or so heated isn't calculated.", "The remaining notes are on the crystal's structure and ground state.", "Pr is calculated as trivalent, with its 4f electrons held in the core, so their moment and levels are left out. Its PAW file is pslibrary's, regenerated with an added f projector that was set by agreement with VASP.", "The ground state's values with spin–orbit coupling are our DFT code's without it, plus the changes that VASP finds in r²SCAN, since our DFT code can't add it with our PAW files that hold 4f electrons in the core."], "caution": "Some of these results are doubtful; see the notes after them.", "structure": {"cell": {"a": 4.449, "c": 8.122}, "sites": [["Pr", "2a", 0, 0, 0], ["Au", "2b", "1/3", "2/3", 0.2361], ["Ge", "2b", "1/3", "2/3", 0.7729]], "relaxed_in": "r²SCAN", "starting_structure": "a calculated one from the Materials Project"}, "values": {"net_doping_per_cm3": [1e+18, 1e+19, 1e+20, 1e+21], "seebeck_coefficient_microvolt_per_K": {"300 K": [-7, -7, -7, 0], "600 K": [-12, -12, -11, 1], "900 K": [-14, -14, -13, 2]}, "seebeck_coefficient_with_scattering_by_density_of_states_microvolt_per_K": {"300 K": [33, 33, 34, 56], "600 K": [75, 75, 75, 51], "900 K": [79, 78, 77, 42]}, "seebeck_coefficient_by_axis_microvolt_per_K": {"a": {"300 K": [-3, -3, -3, 2], "600 K": [-3, -3, -2, 6], "900 K": [0, 0, 1, 9]}, "c": {"300 K": [-27, -27, -25, -17], "600 K": [-64, -64, -61, -31], "900 K": [-90, -90, -87, -48]}}, "conductivity_over_relaxation_time_1e18_per_ohm_m_s": {"300 K": [95, 95, 94, 89], "600 K": [95, 95, 95, 92], "900 K": [98, 98, 97, 95]}, "conductivity_over_relaxation_time_by_axis_1e18_per_ohm_m_s": {"a": {"300 K": [120, 120, 120, 120], "600 K": [120, 120, 120, 120], "900 K": [120, 120, 120, 130]}, "c": {"300 K": [42, 42, 41, 31], "600 K": [44, 44, 43, 32], "900 K": [48, 47, 46, 35]}}, "undoped_seebeck_coefficient_microvolt_per_K": {"300 K": -7, "600 K": -12, "900 K": -14}, "undoped_seebeck_coefficient_with_scattering_by_density_of_states_microvolt_per_K": {"300 K": 33, "600 K": 75, "900 K": 79}, "undoped_seebeck_coefficient_by_axis_microvolt_per_K": {"a": {"300 K": -3, "600 K": -3, "900 K": 0}, "c": {"300 K": -27, "600 K": -64, "900 K": -90}}, "undoped_conductivity_over_relaxation_time_1e18_per_ohm_m_s": {"300 K": 95, "600 K": 95, "900 K": 98}, "undoped_conductivity_over_relaxation_time_by_axis_1e18_per_ohm_m_s": {"a": {"300 K": 120, "600 K": 120, "900 K": 120}, "c": {"300 K": 42, "600 K": 44, "900 K": 48}}, "undoped_carriers_of_each_sign_per_cm3": {"300 K": 8.3e+20, "600 K": 8.9e+20, "900 K": 9.8e+20}, "fermi_level_below_the_valence_band_top_eV": {"300 K": [0.82, 0.82, 0.83, 0.93], "600 K": [0.84, 0.84, 0.85, 0.95], "900 K": [0.86, 0.87, 0.87, 0.98]}, "conductivity_mass_in_electron_masses": {"300 K": [0.33, 0.33, 0.33, 0.37], "600 K": [0.34, 0.34, 0.35, 0.39], "900 K": [0.37, 0.37, 0.37, 0.43]}, "seebeck_mass_in_electron_masses": {"300 K": [0.42, 0.42, 0.41, 0.31], "600 K": [0.4, 0.4, 0.4, 0.32], "900 K": [0.39, 0.39, 0.39, 0.34]}, "highest_power_factor_over_relaxation_time_1e10_W_per_m_K2_s": {"600 K": 0.019, "900 K": 0.03}, "doping_at_that_power_factor_per_cm3": {"600 K": 1e+21, "900 K": 1e+21}, "seebeck_coefficient_at_that_power_factor_microvolt_per_K": {"600 K": 1, "900 K": 2}, "overlap_of_these_bands_eV": 0.96}, "ground_state": {"method": "r²SCAN", "program": "our DFT code", "energy_above_hull_meV_per_atom": 0, "magnetic_order_without_4f_moments": "none"}, "notes_on_the_results": {"notes": ["The undoped crystal's own electrons and holes change the coefficient by 10 μV/K or more up to 10²¹ per cm³ at 300 K, up to 10²¹ at 600 K and up to 10²¹ at 900 K, and the second set's often at heavier doping and lower temperature too. Those values, of which some even have their sign reversed, hang on the overlap, and on giving electrons and holes the same relaxation time. r²SCAN can close a real gap. In our DFT code and without spin–orbit coupling, HSE06 gives these bands no gap.", "The bands have an overlap of 0.96 eV, against an overlap of 0.88 eV without spin–orbit coupling. A narrow gap or an overlap can change much with the method, and these results with it. The 4f electrons of Pr are held in the core. That leaves out their moments, which would scatter the carriers, and their levels, which may lie in the gap and trap them.", "Within 0.3 eV of their top, the valence bands have maxima at a point near k = (0.02, 0.01, 0) (one valley). Here k is in the reciprocal axes of the conventional cell. Valleys with a barrier of under 15 meV between them count as one.", "BoltzTraP2 interpolated the bands from 717 k-points that symmetry leaves distinct, and misses further points in and around the overlap by about 6 meV.", "If the real crystal has a gap, even HSE06 may leave it too narrow or closed, since the structure was relaxed without one, which can move the bonds that set it.", "The undoped values hang on the overlap, and the coefficient above all on the assumption that electrons and holes have the same relaxation time. At 300, 600 and 900 K the two sets disagree even in its sign, so the bands alone don't settle it.", "The highest power factor is sought among the dopings of 10¹⁷ to 10²¹ per cm³ that give the coefficient the carriers' own sign, and leave the Fermi level within 0.5 eV of the overlap. At 600 and 900 K it is still rising at one of those limits. At 300 K there is no such doping. At 600 and 900 K its coefficient is under 100 μV/K in size, so the carriers' own conduction of heat would leave a poor thermoelectric."]}, "run_times": {"this_property": ["VASP, r²SCAN single point, 2 runs (6 atoms): 53 s (48 k-points, light settings) and 2.5 min (405 k-points) on 4 vCPUs (AMD EPYC).", "VASP, r²SCAN single point with band energies (6 atoms, 405 k-points, bands at 90 k-points): 2.3 min on 16 vCPUs (AMD EPYC).", "VASP, r²SCAN+SOC single point with band energies, 4 runs (6 atoms, 405 k-points): from 19 min (bands at 36 k-points) to 63 min (bands at 254 k-points) on 16 vCPUs, summing to 2.6 h.", "BoltzTraP2, band interpolation and Boltzmann transport (6 atoms, 22 bands, 717 irreducible k-points): 75 s on 4 vCPUs (AMD EPYC).", "BoltzTraP2, band interpolation and search for valleys (6 atoms, 22 bands, 717 irreducible k-points): 51 s on 4 vCPUs (AMD EPYC).", "Together these used 42 vCPU-hours."]}}